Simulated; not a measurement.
{"material": "amorphous Ge₃₄As₂₆Se₄₀", "nominal_atomic_percent": {"As": 26.0, "Ge": 34.0, "Se": 40.0}, "how_its_cells_were_made": "A learned potential (a NEP) cooled 6 melts of about 100 atoms (starting temperature 1200 K) at 0.7 K/ps, under 0.3 GPa, and another, PET-MAD, annealed them. VASP, in r²SCAN+rVV10 without spin, then relaxed each glass's atoms and volume at 0 K. The melts were cooled under a load, which was chosen to bring six trial glasses near their measured densities. So fast a quench leaves more disorder than a real glass has, and the composition may really crystallise or unmix.", "cell": "Number 4 of 6. One cell's values scatter about the glass's.", "atoms_in_the_cell": {"As": 26, "Ge": 34, "Se": 40}, "structure": {"method": "A learned potential's quench, last relaxed in r²SCAN+rVV10 by our DFT code.", "cubic_cell_side_angstrom": 13.828, "positions_angstrom": {"As": [[1.96, 11.87, 1.82], [3.59, 4.71, 1.32], [1.17, 4.71, 9.2], [4.29, 5.07, 11.09], [5.19, 12.64, 8.37], [0.18, 8.04, 5.9], [5.29, 11.85, 2.76], [1.42, 12.02, 4.18], [2.46, 10.24, 9.5], [2.22, 6.72, 5.24], [1.94, 4.28, 5.19], [0.42, 3.88, 3.25], [5.26, 1.44, 4.8], [8.36, 5.76, 11.54], [3.8, 13.47, 1.6], [1.35, 0.64, 4.48], [3.17, 7.07, 12.02], [3.71, 6.77, 7.44], [2.36, 1.14, 6.69], [3.22, 12.56, 9.96], [0.08, 11.96, 7.38], [3.35, 1.47, 3.22], [6.37, 4.65, 12.5], [3.4, 4.56, 8.13], [1.23, 5.42, 1.48], [3.69, 1.18, 12.36]], "Ge": [[8.25, 13.2, 12.74], [4.28, 13.57, 6.29], [0.18, 4.19, 6.93], [9.43, 11.67, 5.57], [7.92, 4.08, 4.2], [12.93, 7.41, 10.9], [10.7, 10.3, 13.1], [6.57, 2.42, 11.48], [10.07, 12.02, 9.87], [7.22, 10.08, 12.1], [6.74, 13.68, 3.65], [10.69, 13.37, 1.52], [3.17, 3.62, 12.92], [12.51, 7.56, 0.34], [6.91, 7.56, 2.88], [10.16, 2.67, 7.43], [5.77, 6.44, 6.04], [11.45, 2.56, 12.89], [3.79, 11.76, 4.72], [1.66, 7.37, 2.88], [4.12, 9.15, 11.0], [8.64, 4.82, 0.89], [7.01, 9.64, 4.33], [1.3, 1.21, 11.83], [12.26, 13.75, 6.93], [11.59, 9.44, 7.73], [12.65, 5.98, 5.86], [1.53, 13.58, 8.48], [4.42, 10.31, 8.03], [8.5, 1.3, 2.35], [10.06, 6.12, 8.62], [4.16, 6.96, 0.41], [9.75, 3.64, 11.31], [13.82, 12.88, 0.84]], "Se": [[10.77, 0.41, 8.71], [4.66, 1.74, 10.23], [0.26, 12.94, 12.3], [7.37, 8.15, 6.31], [13.68, 8.76, 3.6], [10.32, 6.33, 6.3], [12.31, 5.74, 12.35], [7.79, 5.87, 9.2], [6.5, 7.49, 0.49], [0.78, 3.18, 13.03], [10.7, 3.53, 1.16], [3.12, 8.73, 1.64], [0.69, 7.12, 9.1], [5.83, 8.79, 9.3], [9.46, 10.01, 3.94], [9.42, 2.32, 4.51], [12.48, 2.32, 6.23], [4.89, 10.67, 12.64], [7.45, 12.91, 5.86], [8.38, 2.06, 10.06], [7.57, 12.36, 10.64], [9.34, 10.65, 7.8], [12.14, 11.19, 1.28], [12.75, 0.92, 1.78], [11.29, 4.21, 9.42], [6.75, 1.03, 13.48], [11.27, 13.0, 4.88], [6.84, 3.31, 2.2], [6.88, 4.32, 6.31], [0.46, 1.56, 9.64], [12.78, 11.04, 9.27], [12.26, 5.19, 3.66], [10.11, 8.22, 0.37], [8.94, 6.06, 3.17], [8.2, 11.33, 0.35], [10.79, 8.12, 9.81], [10.53, 0.07, 12.8], [5.11, 6.26, 3.77], [3.93, 9.63, 5.79], [13.4, 9.21, 12.31]]}}, "density": {"method": "The volume that VASP's r²SCAN+rVV10 gave after the learned potential's quench.", "known_error": "It was about 4% under the measured density in 32 chalcogenide glasses and films.", "g_per_cm3": 4.76}, "thermal_conductivity": {"method": "Calculated by the harmonic theory of Allen and Feldman, in r²SCAN+rVV10 without spin, by our plane-wave PAW DFT code. That relaxed the cell's atoms again at its volume, to 0.003 eV/Å, and found its force constants by perturbation theory, at 300 eV and Γ. They were interpolated to 4×4×4 wavevectors, with the long-ranged forces of the Born charges. A mode's diffusivity sums its couplings to the others by the heat flux, and we gave that sum's delta function a Gaussian's standard deviation of 0.44 meV, which is four spacings of the lower half of the modes. The modes have Bose–Einstein statistics, and the structure is frozen at every temperature. Anharmonicity, the long free paths of sound waves, any electrons' heat and a film's interfaces are left out.", "known_error": "It usually reads low, and it failed its check on changes. For about 35 chalcogenide glasses and films at room temperature, it gave a median of about 0.75 of the measured value, and 0.6 to 1.15 for eight in ten. Most bulk selenides read about 0.7, as did Ge₂Sb₂Te₅, the best-measured film, while one laboratory's films and two Te-rich glasses mostly read high. It followed the changes among bulk Ge–Ga–Se glasses, but among like tellurides it did worse than assuming none. Other temperatures are unchecked, and many such glasses soften or crystallise below 600 K.", "at_300_k_w_per_m_k": 0.17, "along_x_y_and_z_at_300_k_w_per_m_k": [0.178, 0.168, 0.165], "by_temperature_w_per_m_k": {"100 K": 0.152, "150 K": 0.163, "200 K": 0.167, "250 K": 0.169, "300 K": 0.17, "400 K": 0.172, "500 K": 0.172, "600 K": 0.173}}, "dielectric_response": {"method": "Perturbation theory in r²SCAN+rVV10 by our DFT code, on one shifted k-point, with the ions' part from the harmonic modes at Γ. One soft mode can dominate that part in a cell.", "known_error": "These weren't checked against measurements, and defect levels in a quenched cell's gap can inflate them. In 99 chalcogenide cells the electronic constant was a median 6% above that of a method in VASP, and the static one 9%. In this cell, the program warned that the k-points may be too few for this response.", "electronic_dielectric_constant": 11.2, "static_dielectric_constant": 16.8, "mean_born_charges_e": {"As": -0.11, "Ge": 2.18, "Se": -1.78}}, "run_times": ["r²SCAN+rVV10 relaxation, perturbation theory with a field and Allen–Feldman sums in our DFT code (100 atoms): 886 s on 16 vCPUs (AMD EPYC)."]}